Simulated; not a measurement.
{"formula": "KPH4", "space_group": "Cmcm", "property": "effective masses", "method": {"name": "r²SCAN without spin–orbit coupling or phonons, as the bare bands' conductivity masses, averaged over each edge's carriers at 300 K", "program": "The DFT code and BoltzTraP2 26.3.1", "known_error": "In our tests against HSE06 with spin–orbit coupling, r²SCAN's mean masses were 8% off for the electrons of 12 semiconductors and 13% off for the holes of nine, which were mostly too light."}, "notes": ["A carrier's mass is the harmonic mean over directions.", "The distance to the next band is the least at one k-point, among the states within 0.1 eV of the edge.", "Coordinates of k are in the reciprocal axes of the conventional cell.", "The remaining notes are on the crystal's structure and ground state.", "The gap in r²SCAN is typically 20 to 30% too narrow, by our tests."], "values": {"electron_mass_mₑ": 0.75, "electron_masses_by_direction_mₑ": {"along a": 0.67, "along c": 0.7, "along b": 0.91}, "electron_density_of_states_mass_mₑ": 1.5, "effective_density_of_conduction_states_at_300_K_per_cm3": 4.5e+19, "conduction_bottom_at": "zone-boundary point k = (0.5, 0.5, 0)", "distance_to_the_next_conduction_band_eV": 0.5, "hole_mass_mₑ": 0.98, "hole_masses_by_direction_mₑ": {"along c": 0.48, "along a": 1.6, "along b": 3.0}, "hole_density_of_states_mass_mₑ": 1.3, "effective_density_of_valence_states_at_300_K_per_cm3": 3.6e+19, "valence_top_at": "Γ", "distance_to_the_next_valence_band_eV": 0.8}, "structure": {"cell": {"a": 6.237, "b": 9.731, "c": 6.735}, "sites": [["K", "4c", 0, 0.1917, 0.25], ["P", "4c", 0, 0.8157, 0.25], ["H", "8f", 0, 0.4671, 0.5287], ["H", "8g", 0.1652, 0.917, 0.25]], "relaxed_in": "r²SCAN", "starting_structure": "a calculated one from the Alexandria database"}, "ground_state": {"method": "r²SCAN", "program": "dft", "energy_above_hull_meV_per_atom": 30, "magnetic_order": "none"}, "run_times": {"this_property": ["r²SCAN single point with band energies (12 atoms, 48 k-points, bands at 60 k-points): 10 s on 4 vCPUs (Intel Xeon).", "r²SCAN single point with band energies, 4 runs (12 atoms, 48 k-points): from 6 s (bands at 320 k-points) to 10 s (bands at 188 k-points) on 16 vCPUs (Intel Xeon), summing to 33 s.", "BoltzTraP2, band interpolation and Boltzmann transport (12 atoms, 3 bands, 460 irreducible k-points): 6 s on 4 vCPUs (AMD EPYC).", "Together these used 9.9 vCPU-minutes."]}}